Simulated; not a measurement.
{"formula": "Eu7Cl2F12", "space_group": "P-6", "property": "Mössbauer parameters", "of": {"nucleus": "151Eu"}, "method": {"name": "r²SCAN", "program": "dft", "known_error": "In our tests its isomer shifts missed 26 measured ones by 1.3 mm/s on average, of a range of 14."}, "notes": ["The parameters are for atoms at rest. Velocities are for the γ ray of 21.54 keV. The coupling is eQVzz, for the ground level's tabulated quadrupole moment Q of +903 mb (Stone, IAEA, INDC(NDS)-0833, 2021). A site's number counts its element's sites in the structure's order.", "The isomer shift is against EuF₃, from the density at the nucleus by a straight line that is fitted to the measured shifts of 26 sites. It spreads the shifts of Eu(II) about half as widely again as they are measured. For Eu(III) it has held only in oxides and a fluoride. Beside Cl and Br, r²SCAN left that ion partly divalent, and its shift 4 mm/s too low. We haven't compared this nucleus's calculated couplings with measured ones.", "Spin–orbit coupling is left out, which can move the gradients at and beside Eu. In our tests it moved some heavy elements' by next to nothing, and Bi's in Bi₂Se₃ by over half.", "The gradients are those of the magnetic state, whose order, uneven filling of the orbitals or slight distortion can give a site a gradient or an asymmetry that the structure's symmetry forbids.", "The line was fitted to shifts from −13.6 to +0.8 mm/s, so one outside that range may be further off.", "The remaining notes are on the crystal's structure and ground state.", "r²SCAN can make the volume of a compound of divalent Eu 5% too small.", "r²SCAN puts europium's filled 4f states too high, so the real gap may be much wider than r²SCAN's.", "r²SCAN can choose the wrong magnetic order, or give one to a crystal that really has none."], "caution": "The crystal's structure or ground state is in some doubt; see the notes after the results.", "values": {"sites": {"Eu1": {"isomer_shift_mm_per_s": -14.6, "quadrupole_coupling_mm_per_s": 13.78, "Vzz_1e21_V_per_m2": 11.0, "asymmetry": 0, "Vzz_axis": "along c"}, "Eu2": {"isomer_shift_mm_per_s": -14.4, "quadrupole_coupling_mm_per_s": -11.14, "Vzz_1e21_V_per_m2": -8.86, "asymmetry": 0.18, "Vzz_axis": "at right angles to c (towards a neighbouring F)"}, "Eu3": {"isomer_shift_mm_per_s": -14.7, "quadrupole_coupling_mm_per_s": 10.72, "Vzz_1e21_V_per_m2": 8.53, "asymmetry": 0.28, "Vzz_axis": "at right angles to c"}}, "mean_isomer_shift_mm_per_s": -14.6}, "structure": {"cell": {"a": 9.98, "c": 3.894}, "sites": [["Eu", "1a", 0, 0, 0], ["Eu", "3j", 0.4104, 0.1119, 0], ["Eu", "3k", 0.1148, 0.7119, 0.5], ["Cl", "1c", "1/3", "2/3", 0], ["Cl", "1f", "2/3", "1/3", 0.5], ["F", "3j", 0.1192, 0.2762, 0], ["F", "3j", 0.4303, 0.3688, 0], ["F", "3k", 0.0479, 0.4353, 0.5], ["F", "3k", 0.2153, 0.1203, 0.5]], "relaxed_in": "r²SCAN", "starting_structure": "a calculated one from the Materials Project"}, "ground_state": {"method": "r²SCAN", "program": "dft", "energy_above_hull_meV_per_atom": 0, "magnetic_order": "ferromagnetic", "kind_of_order_is_decided_in_this_method": false}, "notes_on_the_results": {"notes": ["No hyperfine field is given, since in our tests at Eu and Gd its contact part was 3 to 8 times the whole measured field.", "The remaining notes are on the crystal's structure and ground state.", "The magnetic order is undecided, since the lowest states are too close to rank with confidence.", "The gap depends on the order: in r²SCAN and on the same k-points, another state, with a net moment of 7.0 μB per formula unit, has a gap that is 0.14 eV wider."]}, "run_times": {"this_property": ["r²SCAN single point with electric field gradients (21 atoms, 160 k-points, spin-polarised): 66 s on 16 vCPUs (AMD EPYC)."]}}